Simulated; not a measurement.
{"formula": "La8ScMg2", "space_group": "C2/m", "property": "orbital make-up of the electronic states", "method": {"name": "r²SCAN, with Löwdin's projections of the states", "program": "our DFT code", "known_error": "In our tests on 61 crystals, our DFT code and VASP agreed within 0.05 eV on a centre and 1 point on a share nine times in ten, but another choice of orbitals often changes a share by 10 to 60% of itself, and typically moves a centre by 0.1 eV, or by 0.3 for an early metal's d and 0.7 for a metal's p."}, "notes": ["Our DFT code projects the states on free atoms' orbitals, made orthogonal by Löwdin's method, and our own script averages over energy, so counts and shares are approximate.", "A shell's centre is the mean energy of the middle 80% of its filled states, over all its element's atoms, and its marks are the means around their 10% and 90% points. Its count includes its share of the bonds, so a formally empty shell has one too.", "Energies are from the Fermi level, and states are counted down to −12 eV, or −17 for La 5d and Sc 3d. A shell may have gaps between its marks, so its centre is a mean and needn't be a level. Weight in a distant band can pull a mark far out, and the centre too.", "Densities of states are of both spins, and are converged to about 5%, except beside narrow peaks and in dips. Those at the Fermi level are averaged over about 0.1 eV, so beside a steep edge they take in its tail.", "The rest of the states lies in shells that aren't named, such as most elements' outer s, or in no orbital, as between the atoms. Most metals' empty p shells aren't projected on, so their neighbours' counts and shares take in part of that weight.", "The d shells of La and Sc are wide enough to take in part of the neighbours' states, so their weight in the filled states and at the Fermi level can be too high.", "The f shell of La is empty in the free atom, so its count is mixed in from other states, and its weight in the filled states and at the Fermi level depends much on the projection."], "caution": "The crystal's structure or ground state is in some doubt; see the notes after the results.", "values": {"filled_shells": {"La 5d": {"electrons_per_atom": 2.5, "centre_eV": -0.89, "lower_mark_eV": -2.2, "upper_mark_eV": -0.2}, "La 4f": {"electrons_per_atom": 0.1, "centre_eV": -0.55, "lower_mark_eV": -1.5, "upper_mark_eV": -0.1}, "Sc 3d": {"electrons_per_atom": 1.5, "centre_eV": -0.68, "lower_mark_eV": -1.3, "upper_mark_eV": -0.2}}, "states_at_the_fermi_level_per_eV_per_atom": 1.24, "mean_states_per_eV_per_atom_in_ranges_from_the_fermi_level": {"−1.5 to 0 eV": 1.35, "−0.3 to 0 eV": 1.32, "0 to 0.3 eV": 1.25, "0 to 1.5 eV": 1.51}, "shares_at_the_fermi_level_percent": {"La 5d": 71, "La 4f": 7, "Sc 3d": 7, "the rest": 14}, "states_at_the_fermi_level_per_eV_per_atom_of_its_element": {"La 5d": 1.21, "La 4f": 0.12, "Sc 3d": 0.97}}, "structure": {"cell": {"a": 18.36, "b": 5.141, "c": 8.265, "beta": 107.28}, "sites": [["La", "4i", 0.093, 0, 0.4536], ["La", "4i", 0.1838, 0, 0.9309], ["La", "4i", 0.3677, 0, 0.8118], ["La", "4i", 0.4463, 0, 0.2576], ["Sc", "2a", 0, 0, 0], ["Mg", "4i", 0.2715, 0, 0.3702]], "relaxed_in": "r²SCAN", "starting_structure": "a calculated one from the Alexandria database"}, "ground_state": {"method": "r²SCAN", "program": "our DFT code", "energy_above_hull_meV_per_atom": 62, "magnetic_order": "ferromagnetic", "kind_of_order_is_decided_in_this_method": false}, "notes_on_the_results": {"notes": ["Within 1.5 eV of the Fermi level the density of states, per eV and atom and averaged over about 0.1 eV, is highest (2.05) at the upper end of that range. Within 1.5 eV of the Fermi level it is lowest (0.89) at −1.45 eV.", "The remaining notes are on the crystal's structure and ground state.", "The magnetic order is undecided, since a rougher run with opposed spins, which are slight within the atomic spheres, ended near or below parallel spins and wasn't followed up. DFT often gives a metal weak moments that the real one lacks, so this one's may not be real."]}, "run_times": {"this_property": ["Our DFT code, r²SCAN single point with density of states, 2 runs (11 atoms, 245 k-points, 1,521-point k-mesh for the density of states, spin-polarised): 13 to 19 min each on 16 vCPUs (Intel Xeon)."]}}